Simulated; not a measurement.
{"formula": "ZrVRh6", "space_group": "P4/mmm", "property": "plasma frequency and Fermi velocity", "method": {"name": "r²SCAN", "program": "The DFT code and BoltzTraP2 26.3.1", "known_error": "In our tests on 28 metals, its plasma frequencies missed the measured ones by 13% in the median and were mostly too high, most of all in the magnets Fe and FeSn, at 1.7 and 2.6 times the measured."}, "notes": ["BoltzTraP2 interpolated the bands from 2888 irreducible k-points. The sums over the Fermi surface are at 300 K, without spin–orbit coupling. The plasma frequency is Drude's, unscreened. All electrons are taken to have one mean free path λ, which isn't calculated. Correlations that make electrons heavier are left out."], "values": {"plasma_frequency_eV": 5.44, "rms_fermi_velocity_1e5_m_per_s": 5.18, "resistivity_times_mean_free_path_1e-16_ohm_m2": 9.22, "lowest_plasma_frequency_eV": 4.89, "highest_plasma_frequency_eV": 5.7, "resistivity_times_mean_free_path_along_best_axis_1e-16_ohm_m2": 8.4, "resistivity_times_mean_free_path_along_worst_axis_1e-16_ohm_m2": 11.5}, "structure": {"cell": {"a": 3.852, "c": 7.715}, "sites": [["Zr", "1a", 0, 0, 0], ["V", "1b", 0, 0, 0.5], ["Rh", "1c", 0.5, 0.5, 0], ["Rh", "1d", 0.5, 0.5, 0.5], ["Rh", "4i", 0, 0.5, 0.2651]], "relaxed_in": "r²SCAN", "starting_structure": "a calculated one from the Alexandria database"}, "ground_state": {"method": "r²SCAN", "program": "dft", "energy_above_hull_meV_per_atom": 3, "magnetic_order": "none"}, "notes_on_the_results": {"notes": ["The plasma frequency is 5.70 eV in the ab plane and 4.89 along c, with a root mean square of 5.44. On their own k-mesh, these sums have 0.61 states per eV and atom at the Fermi level.", "The resistivity times λ is 8.40 × 10⁻¹⁶ Ω m² in the ab plane and 11.5 along c, with a harmonic mean of 9.22."]}, "run_times": {"this_property": ["r²SCAN single point with band energies, 2 runs (8 atoms, 384 k-points): 15 s (bands at 75 k-points) and 17 s (bands at 175 k-points) on 4 vCPUs (AMD EPYC).", "r²SCAN single point with band energies, 9 runs (8 atoms, 384 k-points): from 10 s (bands at 440 k-points) to 17 s (bands at 1,092 k-points) on 16 vCPUs (AMD EPYC), summing to 2.0 min.", "BoltzTraP2, band interpolation and Boltzmann transport, 5 runs (8 atoms, 9 bands): from 6 s (75 irreducible k-points) to 79 s (2,888 irreducible k-points) on 4 vCPUs (AMD EPYC), summing to 1.9 min.", "Together these used 41 vCPU-minutes."]}}